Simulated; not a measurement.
{"material": "amorphous SiO₂/largely crystalline HfO₂ with an oxide layer of 75% Mo and 25% Ti", "family": "dipole layers between amorphous silica and largely crystalline hafnia", "design": {"dopant": "Mo", "codopant": "Ti", "share": 25}, "added_cations_1e14_per_cm2": {"Mo": 5.44, "Ti": 1.81}, "method": "Learned potentials made this structure. NEP89 quenched the two films, and PET-MAD relaxed them, and then, with every mass set to 25 u, melted the middle of the stack at 5000 K, held it at 3200 K for 4.5 ps, cooled it to 1400 K in 9 ps and then to 100 K, and relaxed it. r²SCAN at 500 eV (PAW, Γ point, dipole correction) then relaxed it for up to 12 steps, towards 0.12 eV/Å. Atoms tagged 0 stayed where the potentials put them, and those tagged 2 moved as one body. The undoped stacks' and crystalline oxides' values were calculated beforehand in the DFT code, with the same PAW files. A threshold shift is the vacuum step of a blank, which is the same stack with a layer of HfO₂, less this stack's.", "check_against_measurements": "This method missed its check: for six elements, differences between mean shifts were 0.32 V off, where 0.25 was allowed and predicting no change gives 0.44. That supports a large change's direction, and not its size. The other quantities are unchecked. No measured shift was compared for Mo. Measured with Ti alone, in other stacks: about +0.25 V for 1 nm of its oxide (Maeng et al., Applied Physics Letters 96, 082905, 2010).", "limits": "There is no silicon channel, gate metal or fixed charge, and the layer was put at the interface by hand. The potentials have no explicit long-range electrostatics. PET-MAD's energies favour large dipoles more than r²SCAN's do, so it probably exaggerates differences between layers. The slab's free faces can set its gap. The melt's height is fixed by an assumed volume for each oxide, which the added thickness mostly repeats.", "note": "This is one small glass. Its step scatters from glass to glass by 0.6 to 1.2 V, depending on the layer, so only the mean of many is a prediction. A state's shares are as the DFT code divides it among the atoms, and another division would give other shares.", "zero_of_the_shifts": "The blank only adds HfO₂ to HfO₂, which should shift nothing, yet its vacuum step lies 0.26 ± 0.05 V from that of the stack with no layer, for an unknown cause. So the zero of these shifts is unsure by about that much, and those from the blank were mostly more negative than the measured ones.", "threshold_shift_of_all_cells_V": {"mean": -0.298, "standard_error": 0.073, "cells": 119, "mean_from_the_stack_with_no_layer": -0.015}, "r2SCAN": {"vacuum_step_hafnia_less_silica_eV": -1.796, "slab_gap_eV": 2.627, "highest_filled_state_shares": {"O": 0.95, "Si": 0.0, "Hf": 0.05, "Mo": 0.0, "Ti": 0.0}, "lowest_empty_state_shares": {"O": 0.33, "Si": 0.0, "Hf": 0.02, "Mo": 0.46, "Ti": 0.19}, "threshold_shift_V": 0.5, "largest_force_left_eV_per_angstrom": 0.112, "dopants": {"Mo": {"effective_coordination_number": 3.91, "oxygen_bond_angstrom": 1.775, "share_of_its_oxygens_on_Si": 0.21, "share_of_its_oxygens_on_Hf": 0.25}, "Ti": {"effective_coordination_number": 4.72, "oxygen_bond_angstrom": 1.896, "share_of_its_oxygens_on_Si": 0.18, "share_of_its_oxygens_on_Hf": 0.36}}, "Si_O_Si_bridges": 44, "oxygens_on_one_Si": 8, "O_O_bonds": 0}, "structure_from_the_learned_potentials": {"cell_angstrom": [10.5, 10.5, 30.0], "elements": "O O Si O O O O Si O O O Si O O O Si O Si Si O O O O O O O Si O Si Si O O O Si O O Si O Si O Si O O O O Si O O Si O Si O O O O Si O O Si O O Si Si O O Si Si O Si Si O O O O Hf O O O O O O O O O Hf Hf O Hf Hf O O Hf O Hf O O O Hf O Hf Hf O O O O O O Hf Hf O O O Hf Hf O O Hf O Hf O O Hf O O O Hf O O O O Hf Hf O Hf O O O Hf O O O O Hf Hf O Mo O O Mo O O Mo O Ti Ti O O O O Mo O O O O Mo O O O O O O O Mo O", "tags": "100010011000011001001011001001101010111110011001111100111000010011110011221211122212221211122112112121212221221112121211222212211112221121112121111111111111111111111111111111", "positions_angstrom": [[6.423, 9.037, 9.778], [10.329, 9.98, 5.335], [3.38, 1.358, 6.038], [6.757, 5.049, 8.232], [1.015, 9.688, 9.779], [6.169, 8.656, 5.535], [4.841, 9.188, 7.717], [3.156, 8.234, 12.804], [8.305, 3.722, 12.633], [3.032, 5.545, 5.11], [8.821, 7.913, 5.411], [7.364, 7.682, 6.078], [7.902, 3.769, 6.263], [0.336, 4.018, 13.227], [2.942, 1.288, 10.124], [0.332, 0.782, 6.153], [10.494, 8.426, 7.443], [4.126, 1.961, 9.088], [10.331, 9.633, 8.532], [9.469, 2.91, 8.259], [8.912, 5.098, 10.073], [4.723, 3.605, 8.859], [5.215, 5.825, 10.292], [5.362, 0.893, 9.314], [10.488, 4.592, 6.555], [1.016, 7.548, 5.144], [9.914, 3.915, 9.519], [3.54, 8.05, 5.772], [9.413, 3.357, 6.698], [5.621, 6.297, 11.813], [0.0, 9.074, 12.879], [0.295, 0.471, 7.757], [10.177, 3.008, 10.816], [10.304, 8.426, 5.813], [4.548, 7.418, 12.344], [1.853, 0.997, 5.718], [0.348, 7.475, 12.965], [7.222, 6.677, 11.695], [3.587, 8.506, 15.985], [5.275, 10.176, 13.624], [2.486, 10.172, 10.445], [9.912, 2.078, 5.831], [6.963, 6.157, 5.774], [6.642, 3.645, 10.615], [0.792, 4.65, 9.024], [3.625, 4.202, 5.876], [1.872, 6.428, 7.275], [1.884, 7.228, 12.543], [7.796, 8.581, 9.064], [3.72, 9.316, 9.839], [5.858, 4.548, 9.504], [2.698, 9.625, 12.012], [3.558, 1.579, 7.645], [3.666, 2.724, 5.186], [6.13, 2.327, 12.902], [5.105, 9.774, 9.18], [3.205, 4.796, 17.665], [4.324, 0.111, 5.571], [2.386, 6.914, 5.792], [5.187, 4.408, 6.243], [7.48, 7.823, 7.678], [8.669, 6.439, 10.975], [4.714, 9.126, 6.116], [2.556, 3.998, 7.099], [8.768, 7.653, 9.935], [9.794, 3.081, 12.387], [6.72, 3.688, 12.244], [2.826, 5.01, 14.474], [6.7, 4.818, 6.62], [1.29, 4.928, 7.511], [9.852, 6.594, 12.055], [8.778, 9.864, 8.896], [6.353, 5.656, 24.826], [1.102, 8.41, 23.065], [2.781, 8.574, 19.284], [1.094, 5.682, 22.874], [2.485, 1.813, 20.567], [4.514, 9.993, 19.274], [6.275, 7.114, 20.997], [4.606, 8.412, 23.054], [4.605, 0.436, 22.869], [6.353, 0.406, 24.821], [9.439, 0.394, 17.236], [2.85, 5.657, 24.82], [9.855, 9.53, 23.363], [8.101, 1.692, 24.458], [5.427, 5.055, 19.03], [8.101, 6.941, 24.456], [1.024, 0.475, 20.802], [1.037, 9.8, 19.221], [9.934, 1.808, 20.897], [4.602, 1.694, 24.452], [4.601, 3.16, 23.063], [2.604, 3.253, 19.146], [6.377, 4.504, 21.241], [9.852, 8.094, 24.89], [0.086, 7.043, 14.542], [6.455, 3.253, 19.554], [6.35, 8.097, 24.877], [4.642, 5.982, 20.736], [4.602, 6.946, 24.447], [9.88, 8.025, 17.373], [6.35, 2.847, 24.887], [8.138, 2.029, 19.11], [1.098, 3.157, 23.062], [9.85, 5.652, 24.826], [8.108, 8.406, 23.065], [1.177, 5.94, 20.727], [9.848, 4.276, 23.356], [9.849, 2.845, 24.883], [9.85, 7.002, 20.951], [9.824, 4.507, 21.257], [8.049, 5.99, 20.748], [2.849, 4.278, 23.356], [9.804, 9.721, 21.223], [2.856, 8.096, 24.877], [4.47, 0.842, 20.745], [9.856, 0.404, 24.835], [9.874, 8.409, 19.46], [2.926, 4.559, 20.943], [2.85, 2.846, 24.883], [2.855, 9.529, 23.352], [8.108, 0.431, 22.878], [4.604, 5.681, 22.87], [8.151, 4.563, 19.276], [1.101, 1.693, 24.455], [2.857, 0.405, 24.819], [0.949, 4.504, 19.283], [6.054, 1.656, 17.828], [6.383, 1.782, 20.971], [6.336, 8.634, 19.471], [6.352, 4.278, 23.357], [8.099, 3.153, 23.063], [1.099, 6.943, 24.454], [8.172, 9.952, 19.27], [4.651, 7.354, 18.892], [8.1, 5.681, 22.874], [9.76, 3.356, 19.589], [2.829, 2.551, 13.23], [2.815, 9.842, 21.206], [1.098, 0.434, 22.874], [2.59, 8.52, 17.231], [6.359, 9.529, 23.352], [8.126, 0.702, 20.816], [8.016, 7.434, 19.266], [6.499, 0.793, 13.896], [0.312, 0.595, 15.153], [3.142, 8.489, 14.423], [0.028, 1.742, 16.619], [5.766, 4.927, 12.726], [9.963, 1.561, 12.879], [9.3, 7.679, 15.748], [0.698, 2.2, 18.371], [9.767, 10.468, 13.742], [7.585, 0.388, 17.58], [4.712, 2.061, 15.321], [1.459, 2.837, 15.803], [8.82, 9.212, 15.007], [3.218, 1.77, 17.602], [4.684, 5.738, 17.387], [5.729, 4.779, 16.492], [6.655, 9.418, 17.516], [4.545, 7.183, 16.199], [2.958, 7.126, 20.85], [4.619, 1.159, 16.758], [7.899, 0.088, 13.082], [7.973, 6.644, 15.834], [6.383, 9.796, 21.174], [7.069, 0.813, 15.607], [4.514, 2.672, 19.641], [4.379, 9.959, 16.165], [9.314, 2.883, 16.362], [1.918, 3.608, 14.18], [1.117, 7.303, 19.238]]}, "structure_after_r2SCAN": {"cell_angstrom": [10.5, 10.5, 30.0], "elements": "O O Si O O O O Si O O O Si O O O Si O Si Si O O O O O O O Si O Si Si O O O Si O O Si O Si O Si O O O O Si O O Si O Si O O O O Si O O Si O O Si Si O O Si Si O Si Si O O O O Hf O O O O O O O O O Hf Hf O Hf Hf O O Hf O Hf O O O Hf O Hf Hf O O O O O O Hf Hf O O O Hf Hf O O Hf O Hf O O Hf O O O Hf O O O O Hf Hf O Hf O O O Hf O O O O Hf Hf O Mo O O Mo O O Mo O Ti Ti O O O O Mo O O O O Mo O O O O O O O Mo O", "tags": "100010011000011001001011001001101010111110011001111100111000010011110011221211122212221211122112112121212221221112121211222212211112221121112121111111111111111111111111111111", "positions_angstrom": [[6.425, 9.038, 9.778], [10.329, 9.98, 5.335], [3.38, 1.358, 6.038], [6.757, 5.049, 8.232], [1.017, 9.685, 9.758], [6.169, 8.656, 5.535], [4.841, 9.188, 7.717], [3.111, 8.169, 12.644], [8.257, 3.706, 12.624], [3.032, 5.545, 5.11], [8.821, 7.913, 5.411], [7.364, 7.682, 6.078], [7.902, 3.769, 6.263], [0.28, 3.857, 13.268], [2.937, 1.291, 10.103], [0.332, 0.782, 6.153], [10.494, 8.426, 7.443], [4.128, 1.966, 9.081], [10.331, 9.633, 8.532], [9.469, 2.91, 8.259], [8.855, 5.067, 9.968], [4.723, 3.605, 8.859], [5.198, 5.813, 10.254], [5.364, 0.899, 9.311], [10.488, 4.592, 6.555], [1.016, 7.548, 5.144], [9.913, 3.908, 9.503], [3.54, 8.05, 5.772], [9.413, 3.357, 6.698], [5.608, 6.272, 11.767], [-0.088, 8.933, 12.586], [0.295, 0.471, 7.757], [10.16, 3.024, 10.816], [10.304, 8.426, 5.813], [4.541, 7.405, 12.258], [1.853, 0.997, 5.718], [0.358, 7.364, 12.757], [7.212, 6.63, 11.645], [3.463, 8.222, 15.801], [5.085, 10.107, 13.308], [2.477, 10.181, 10.411], [9.912, 2.078, 5.831], [6.963, 6.157, 5.774], [6.626, 3.633, 10.602], [0.795, 4.645, 9.025], [3.625, 4.202, 5.876], [1.872, 6.428, 7.275], [1.877, 7.148, 12.27], [7.796, 8.585, 9.06], [3.73, 9.327, 9.84], [5.859, 4.54, 9.487], [2.636, 9.604, 11.967], [3.558, 1.579, 7.645], [3.666, 2.724, 5.186], [6.083, 2.295, 12.857], [5.112, 9.779, 9.175], [3.053, 4.452, 17.445], [4.324, 0.111, 5.571], [2.386, 6.914, 5.792], [5.187, 4.408, 6.243], [7.48, 7.823, 7.678], [8.638, 6.382, 10.896], [4.714, 9.126, 6.116], [2.556, 3.998, 7.099], [8.764, 7.646, 9.926], [9.712, 3.008, 12.368], [6.678, 3.668, 12.228], [2.849, 4.724, 14.413], [6.7, 4.818, 6.62], [1.29, 4.928, 7.511], [9.85, 6.41, 11.951], [8.779, 9.866, 8.898], [6.178, 5.277, 24.558], [0.928, 8.031, 22.798], [2.608, 8.232, 19.066], [0.92, 5.303, 22.607], [2.308, 1.457, 20.291], [4.359, 9.686, 19.039], [6.098, 6.748, 20.743], [4.432, 8.033, 22.786], [4.43, 0.058, 22.601], [6.178, 0.027, 24.554], [9.262, 0.136, 16.928], [2.676, 5.278, 24.552], [9.681, 9.151, 23.096], [7.926, 1.314, 24.191], [5.318, 4.747, 18.734], [7.927, 6.563, 24.188], [0.845, 0.124, 20.542], [0.856, 9.459, 18.965], [9.758, 1.447, 20.626], [4.428, 1.316, 24.185], [4.427, 2.782, 22.796], [2.425, 2.916, 18.876], [6.197, 4.139, 20.971], [9.678, 7.716, 24.623], [0.161, 6.974, 14.352], [6.281, 2.898, 19.272], [6.176, 7.718, 24.61], [4.473, 5.618, 20.475], [4.428, 6.568, 24.18], [9.722, 7.781, 17.121], [6.176, 2.468, 24.62], [7.97, 1.661, 18.829], [0.924, 2.779, 22.795], [9.675, 5.274, 24.558], [7.934, 8.028, 22.798], [1.007, 5.589, 20.471], [9.673, 3.898, 23.088], [9.674, 2.466, 24.616], [9.67, 6.633, 20.684], [9.642, 4.139, 20.993], [7.869, 5.624, 20.482], [2.674, 3.899, 23.088], [9.64, 9.354, 20.97], [2.681, 7.717, 24.609], [4.269, 0.531, 20.488], [9.681, 0.025, 24.567], [9.696, 8.062, 19.21], [2.746, 4.203, 20.687], [2.675, 2.467, 24.615], [2.681, 9.15, 23.084], [7.933, 0.052, 22.61], [4.429, 5.303, 22.603], [7.986, 4.198, 19.009], [0.926, 1.314, 24.187], [2.682, 0.026, 24.552], [0.772, 4.163, 19.031], [5.879, 1.409, 17.581], [6.204, 1.407, 20.674], [6.169, 8.283, 19.211], [6.178, 3.899, 23.09], [7.924, 2.774, 22.796], [0.925, 6.565, 24.187], [8.067, 9.605, 18.998], [4.474, 7.022, 18.663], [7.925, 5.302, 22.606], [9.595, 3.0, 19.327], [2.744, 2.386, 12.949], [2.634, 9.484, 20.941], [0.923, 0.056, 22.606], [2.452, 8.24, 17.028], [6.184, 9.151, 23.085], [7.956, 0.329, 20.555], [7.836, 7.076, 19.002], [6.364, 0.639, 13.66], [0.24, 0.241, 14.897], [2.988, 8.285, 14.264], [-0.07, 1.428, 16.32], [5.73, 4.914, 12.697], [9.78, 1.457, 12.786], [9.241, 7.476, 15.459], [0.518, 1.871, 18.104], [9.628, 10.271, 13.491], [7.442, 0.127, 17.353], [4.461, 1.81, 15.13], [1.451, 2.45, 15.608], [8.682, 8.982, 14.703], [3.049, 1.373, 17.423], [4.532, 5.395, 17.118], [5.55, 4.448, 16.186], [6.483, 9.164, 17.3], [4.403, 6.885, 15.98], [2.793, 6.766, 20.612], [4.456, 0.854, 16.531], [7.744, -0.076, 12.83], [8.002, 6.334, 15.434], [6.272, 9.41, 20.911], [6.875, 0.567, 15.383], [4.331, 2.39, 19.409], [4.287, 9.652, 15.945], [9.268, 2.586, 15.935], [1.912, 3.355, 14.051], [0.952, 6.959, 18.99]]}, "run_times": ["melt and quench of 2 cells with the learned potential PET-MAD, 64 runs (174 atoms): 2,381 to 6,620 s each on 4 vCPUs (AMD EPYC, Intel Xeon).", "r²SCAN relaxation, 127 runs (174 atoms): 99 to 1,526 s each on 16 vCPUs (AMD EPYC, Intel Xeon).", "HSE06 single point, 4 runs (174 atoms): 614 to 946 s each on 16 vCPUs (AMD EPYC, Intel Xeon)."]}